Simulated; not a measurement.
{"formula": "NbRh6Pt2", "space_group": "C2/m", "property": "optical response and colour of a metal", "method": {"name": "r²SCAN", "program": "dft", "known_error": "In our tests on 21 metals, its reflectance near 633 nm missed the measured one by 4 percentage points in the median, but by 19 to 28 in copper, TiN and AuAl₂, and in an earlier test by 38 in VN."}, "notes": ["The spectrum is that of independent particles, without local fields or spin–orbit coupling. The free electrons' damping isn't calculated, but taken as 0.1 eV. The transitions between bands are smeared by 0.1 eV, and their lifetimes, which would smooth peaks and dips, are left out.", "A reflectance is a flat surface's at normal incidence, and the colour is that of its mirror reflection in daylight. They and ε are means over polarisations. The film is free-standing and has that mean ε, and the sunlight is AM1.5G. The sphere is far smaller than the wavelength, and a value for a range is a mean over photon energy.", "The lowest plasmon is taken as the first energy at which ε₁ rises through zero with an ε₂ under 2, or under 5 if that zero is sharp."], "values": {"unscreened_plasma_energy_of_free_electrons_eV": 4.33, "least_unscreened_plasma_energy_over_polarisations_eV": 4.13, "polarisation_of_plasmon_and_onset": "none, as they are those of the mean ε", "lowest_plasmon_eV": null, "interband_onset_eV": null, "reflectance_percent": {"450 nm": 70, "550 nm": 72, "633 nm": 72, "650 nm": 73}, "permittivity_at_633_nm": {"ε1": -17, "ε2": 36}, "interband_ε2": {"0.5 eV": 240, "0.75 eV": 131, "1 eV": 82, "1.25 eV": 63, "1.5 eV": 48, "2 eV": 35, "3 eV": 22, "5 eV": 5.7}, "plasmonic_quality_−ε1/ε2_at_633_nm": 0.49, "colour_CIELAB": {"L*": 88, "a*": 0, "b*": 2, "C*": 2}, "sunlight_absorbed_by_an_opaque_piece_percent": 24, "daylight_through_a_10_nm_film_percent": 11, "width_of_hyperbolic_range_eV": 0.0, "absorption_of_a_small_sphere_in_water_um2_per_um3": {"400 to 700 nm": 8.2, "700 to 1350 nm": 2.1}, "mean_interband_ε2_from_800_to_2500_nm": 100}, "structure": {"cell": {"a": 8.62, "b": 3.87, "c": 8.178, "beta": 107.88}, "sites": [["Nb", "2a", 0, 0, 0], ["Rh", "4i", 0.0021, 0, 0.3321], ["Rh", "4i", 0.3355, 0, 0.1146], ["Rh", "4i", 0.3387, 0, 0.4489], ["Pt", "4i", 0.3326, 0, 0.7767]], "relaxed_in": "r²SCAN", "starting_structure": "a calculated one from the Alexandria database"}, "ground_state": {"method": "r²SCAN", "program": "dft", "energy_above_hull_meV_per_atom": 32, "magnetic_order": "none"}, "notes_on_the_results": {"notes": ["The free electrons' plasma energy is 4.33 eV (4.4 along b, 4.4 at 15° from a and 4.1 at 33° from c). The mean ε₁ first rises through zero at 9.31 eV, but with an ε₂ of 2.1 that is too damped to count as a plasmon. With such a loss a zero counts only if its width is under a fifth of its energy, and this one's width is 4.81 eV. The mean ε has no plasmon up to 24 eV.", "The mean ε₂ of the transitions between bands is already over 1 at 0.3 eV, the lowest energy that is looked at, so no onset is given.", "At 633 nm, depending on the polarisation, the reflectance runs from 67 to 76%, a contrast of 8 points by the unrounded values.", "The absorption of a small sphere of it in water has no strong, clear peak between 0.5 and 5 eV, but rises to 69 μm² per μm³ by 5 eV. The sphere's plasmon needs ε₁ near −3.5 and a small ε₂."]}, "run_times": {"this_property": ["r²SCAN single point with independent-particle optics (9 atoms, 576 k-points, 144-point k-mesh for the optics, 163 bands, k·p interpolation between the k-points): 37 s on 16 vCPUs (AMD EPYC)."]}}